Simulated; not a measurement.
{"material": "amorphous SnTiO₄ on 4H-SiC", "family": "amorphous insulators on GaN and silicon carbide", "design": {"channel": "4H-SiC", "host": "Ti", "guest": "Sn", "share": 0.5, "nitrogen": 0}, "what": "one periodic stack of amorphous SnTiO₄ and 4H-SiC(0001), with two interfaces", "formula": "Sn17Ti17C120H24O80Si120", "method": "Quenched from the melt with the learned potential PET-MAD, and partly relaxed in r²SCAN with the channel's inner planes held. The barriers use this stack's line-up, HSE06 edges for the channel, and dielectric-dependent PBE0 edges for the vibrating glass. The channel is two mirrored halves, whose backs are capped with hydrogen and face each other across a gap.", "check_against_measurements": {"summary": "Barriers for holes were compared with 18 photoemission values from three groups, mostly of simple oxides on GaN. A change of insulator within one group's values was 0.63 eV off, against 1.03 eV for predicting no change, but among the metal oxides alone it was hardly better than predicting no change. Barriers for electrons failed the same check (1.6 eV off, no better than no change), and oxynitrides, the interface's own dipole and the other properties are unchecked.", "properties": {"barrier for holes": {"bar": "missed, with an error in a change of 0.63 eV, where 0.5 was allowed and predicting no change gives 1.03", "least_change_taken_as_resolved": "0.65 eV"}}, "failed": {"barrier for electrons": "an error in a change of 1.63 eV, against a bar of 0.50 and 1.60 for predicting no change"}}, "known_limit": "Against 12 measured cases on GaN and SiC, ten of this method's conduction edges were within about 0.8 eV, as often high as low. MgO's was about 3 eV too low, and that of an oxide of Al and Ti 1.5 eV too high. So a change in the barrier for electrons between insulators was no better than predicting none.", "caveats": ["By our own rule, a cell is partly crystallised if its cations' strongest Bragg peak is over half a perfect crystal's. Glassy ones have 0.15 to 0.4 of it, and some lie between.", "The hybrid's gaps of these glasses can miss those of real films by about 2 eV either way. Silica's is 9.9 eV against a measured 8.9 (Afanas'ev and Stesmans, 2000), and MgO's barriers on GaN are 2.3 eV for holes and 0.1 for electrons, against a measured 1.2 and 2.8 (Supardan and colleagues, 2019)."], "quench_ps": 13.8, "partly_crystallised": false, "strongest_bragg_peak_of_the_cations": 0.269, "barriers_ev": {"electrons": -0.679, "holes": 2.023}, "r2scan_gap_at_one_k_point_ev": 1.522, "largest_force_left_ev_angstrom": 0.103, "structure_from_learned_potential": {"lattice_angstrom": [[9.228, 5.328, 0.0], [-9.228, 5.328, 0.0], [0.0, 0.0, 45.411]], "sites_fractional": [["Si", 0.0004, 0.508, 0.6055], ["Si", 0.1659, 0.8364, 0.6019], ["Si", 0.0004, 0.0039, 0.6043], ["Si", 0.1662, 0.3358, 0.6042], ["Si", 0.3369, 0.6717, 0.6051], ["Si", 0.3311, 0.1683, 0.6022], ["Si", 0.5019, 0.5005, 0.6043], ["Si", 0.668, 0.832, 0.6034], ["Si", 0.5022, 0.9988, 0.6026], ["Si", 0.6609, 0.3308, 0.6034], ["Si", 0.8315, 0.6682, 0.602], ["Si", 0.8342, 0.1715, 0.6036], ["C", 0.1683, 0.6691, 0.5902], ["C", 0.3349, 0.0013, 0.5897], ["C", 0.1647, 0.1687, 0.5892], ["C", 0.3349, 0.5026, 0.5911], ["C", 0.5021, 0.8337, 0.5892], ["C", 0.4987, 0.3344, 0.5891], ["C", 0.6656, 0.666, 0.589], ["C", 0.8334, 0.0023, 0.5902], ["C", 0.6659, 0.1679, 0.5893], ["C", 0.8308, 0.4991, 0.5903], ["C", 0.9985, 0.8361, 0.5891], ["C", 0.0011, 0.34, 0.5906], ["Si", 0.1669, 0.6664, 0.5485], ["Si", 0.3337, 0.0001, 0.548], ["Si", 0.1658, 0.167, 0.5481], ["Si", 0.3336, 0.5005, 0.5489], ["Si", 0.5003, 0.8331, 0.548], ["Si", 0.4998, 0.3338, 0.5479], ["Si", 0.6661, 0.6663, 0.5478], ["Si", 0.8334, 0.0004, 0.5485], ["Si", 0.6666, 0.1669, 0.548], ["Si", 0.833, 0.4993, 0.5484], ["Si", 0.9995, 0.8342, 0.5479], ["Si", 0.0004, 0.3351, 0.5487], ["C", 0.1667, 0.5, 0.5343], ["C", 0.3333, 0.8333, 0.5343], ["C", 0.1667, 1.0, 0.5343], ["C", 0.3333, 0.3333, 0.5343], ["C", 0.5, 0.6667, 0.5343], ["C", 0.5, 0.1667, 0.5343], ["C", 0.6667, 0.5, 0.5343], ["C", 0.8333, 0.8333, 0.5343], ["C", 0.6667, 1.0, 0.5343], ["C", 0.8333, 0.3333, 0.5343], ["C", 0.0, 0.6667, 0.5343], ["C", 0.0, 0.1667, 0.5343], ["Si", 0.1667, 0.5, 0.4926], ["Si", 0.3333, 0.8333, 0.4926], ["Si", 0.1667, 1.0, 0.4926], ["Si", 0.3333, 0.3333, 0.4926], ["Si", 0.5, 0.6667, 0.4926], ["Si", 0.5, 0.1667, 0.4926], ["Si", 0.6667, 0.5, 0.4926], ["Si", 0.8333, 0.8333, 0.4926], ["Si", 0.6667, 1.0, 0.4926], ["Si", 0.8333, 0.3333, 0.4926], ["Si", 0.0, 0.6667, 0.4926], ["Si", 0.0, 0.1667, 0.4926], ["C", 0.1667, 0.6667, 0.4787], ["C", 0.3333, 0.0, 0.4787], ["C", 0.1667, 0.1667, 0.4787], ["C", 0.3333, 0.5, 0.4787], ["C", 0.5, 0.8333, 0.4787], ["C", 0.5, 0.3333, 0.4787], ["C", 0.6667, 0.6667, 0.4787], ["C", 0.8333, 0.0, 0.4787], ["C", 0.6667, 0.1667, 0.4787], ["C", 0.8333, 0.5, 0.4787], ["C", 0.0, 0.8333, 0.4787], ["C", 0.0, 0.3333, 0.4787], ["Si", 0.1667, 0.6667, 0.4371], ["Si", 0.3333, 0.0, 0.4371], ["Si", 0.1667, 0.1667, 0.4371], ["Si", 0.3333, 0.5, 0.4371], ["Si", 0.5, 0.8333, 0.4371], ["Si", 0.5, 0.3333, 0.4371], ["Si", 0.6667, 0.6667, 0.4371], ["Si", 0.8333, 0.0, 0.4371], ["Si", 0.6667, 0.1667, 0.4371], ["Si", 0.8333, 0.5, 0.4371], ["Si", 0.0, 0.8333, 0.4371], ["Si", 0.0, 0.3333, 0.4371], ["C", 1.0, 0.5, 0.4234], ["C", 0.1667, 0.8333, 0.4234], ["C", 0.0, 0.0, 0.4234], ["C", 0.1667, 0.3333, 0.4234], ["C", 0.3333, 0.6667, 0.4234], ["C", 0.3333, 0.1667, 0.4234], ["C", 0.5, 0.5, 0.4234], ["C", 0.6667, 0.8333, 0.4234], ["C", 0.5, 1.0, 0.4234], ["C", 0.6667, 0.3333, 0.4234], ["C", 0.8333, 0.6667, 0.4234], ["C", 0.8333, 0.1667, 0.4234], ["Si", 1.0, 0.5, 0.3817], ["Si", 0.1667, 0.8333, 0.3817], ["Si", 0.0, 0.0, 0.3817], ["Si", 0.1667, 0.3333, 0.3817], ["Si", 0.3333, 0.6667, 0.3817], ["Si", 0.3333, 0.1667, 0.3817], ["Si", 0.5, 0.5, 0.3817], ["Si", 0.6667, 0.8333, 0.3817], ["Si", 0.5, 1.0, 0.3817], ["Si", 0.6667, 0.3333, 0.3817], ["Si", 0.8333, 0.6667, 0.3817], ["Si", 0.8333, 0.1667, 0.3817], ["C", 0.1667, 0.6667, 0.3678], ["C", 0.3333, 0.0, 0.3678], ["C", 0.1667, 0.1667, 0.3678], ["C", 0.3333, 0.5, 0.3678], ["C", 0.5, 0.8333, 0.3678], ["C", 0.5, 0.3333, 0.3678], ["C", 0.6667, 0.6667, 0.3678], ["C", 0.8333, 0.0, 0.3678], ["C", 0.6667, 0.1667, 0.3678], ["C", 0.8333, 0.5, 0.3678], ["C", 0.0, 0.8333, 0.3678], ["C", 0.0, 0.3333, 0.3678], ["H", 0.1667, 0.6667, 0.3442], ["H", 0.3333, 0.0, 0.3442], ["H", 0.1667, 0.1667, 0.3442], ["H", 0.3333, 0.5, 0.3442], ["H", 0.5, 0.8333, 0.3442], ["H", 0.5, 0.3333, 0.3442], ["H", 0.6667, 0.6667, 0.3442], ["H", 0.8333, 0.0, 0.3442], ["H", 0.6667, 0.1667, 0.3442], ["H", 0.8333, 0.5, 0.3442], ["H", 0.0, 0.8333, 0.3442], ["H", 0.0, 0.3333, 0.3442], ["Si", 0.0025, 0.5011, 0.9993], ["Si", 0.1652, 0.8343, 0.9991], ["Si", 0.996, 0.9997, 0.0009], ["Si", 0.1646, 0.3364, 0.999], ["Si", 0.3334, 0.6701, 0.9999], ["Si", 0.3324, 0.1664, 0.9997], ["Si", 0.499, 0.5021, 0.9994], ["Si", 0.6646, 0.8338, 0.0001], ["Si", 0.5002, 0.0047, 0.9997], ["Si", 0.6653, 0.3346, 0.9996], ["Si", 0.8311, 0.6673, 0.9998], ["Si", 0.8315, 0.1679, 0.0002], ["C", 0.1668, 0.6691, 0.0136], ["C", 0.3313, 0.0001, 0.0138], ["C", 0.1655, 0.1681, 0.0126], ["C", 0.3331, 0.5019, 0.0134], ["C", 0.4999, 0.8367, 0.0134], ["C", 0.4987, 0.3351, 0.0134], ["C", 0.6653, 0.6673, 0.0141], ["C", 0.8302, 0.0007, 0.0142], ["C", 0.6664, 0.1699, 0.014], ["C", 0.8334, 0.5012, 0.0127], ["C", 0.9983, 0.833, 0.0136], ["C", 0.9985, 0.3334, 0.014], ["Si", 0.1668, 0.6672, 0.0552], ["Si", 0.3329, 0.9997, 0.0552], ["Si", 0.1666, 0.1672, 0.0549], ["Si", 0.3334, 0.5002, 0.0551], ["Si", 0.4999, 0.834, 0.0552], ["Si", 0.4998, 0.3337, 0.0552], ["Si", 0.6663, 0.6666, 0.0554], ["Si", 0.8326, 0.0001, 0.0555], ["Si", 0.6667, 0.1674, 0.0554], ["Si", 0.8334, 0.5001, 0.0549], ["Si", 0.9997, 0.8329, 0.0553], ["Si", 0.9998, 0.3334, 0.0553], ["C", 0.1667, 0.5, 0.0692], ["C", 0.3333, 0.8333, 0.0692], ["C", 0.1667, 1.0, 0.0692], ["C", 0.3333, 0.3333, 0.0692], ["C", 0.5, 0.6667, 0.0692], ["C", 0.5, 0.1667, 0.0692], ["C", 0.6667, 0.5, 0.0692], ["C", 0.8333, 0.8333, 0.0692], ["C", 0.6667, 1.0, 0.0692], ["C", 0.8333, 0.3333, 0.0692], ["C", 0.0, 0.6667, 0.0692], ["C", 0.0, 0.1667, 0.0692], ["Si", 0.1667, 0.5, 0.1109], ["Si", 0.3333, 0.8333, 0.1109], ["Si", 0.1667, 1.0, 0.1109], ["Si", 0.3333, 0.3333, 0.1109], ["Si", 0.5, 0.6667, 0.1109], ["Si", 0.5, 0.1667, 0.1109], ["Si", 0.6667, 0.5, 0.1109], ["Si", 0.8333, 0.8333, 0.1109], ["Si", 0.6667, 1.0, 0.1109], ["Si", 0.8333, 0.3333, 0.1109], ["Si", 0.0, 0.6667, 0.1109], ["Si", 0.0, 0.1667, 0.1109], ["C", 0.1667, 0.6667, 0.1248], ["C", 0.3333, 0.0, 0.1248], ["C", 0.1667, 0.1667, 0.1248], ["C", 0.3333, 0.5, 0.1248], ["C", 0.5, 0.8333, 0.1248], ["C", 0.5, 0.3333, 0.1248], ["C", 0.6667, 0.6667, 0.1248], ["C", 0.8333, 0.0, 0.1248], ["C", 0.6667, 0.1667, 0.1248], ["C", 0.8333, 0.5, 0.1248], ["C", 0.0, 0.8333, 0.1248], ["C", 0.0, 0.3333, 0.1248], ["Si", 0.1667, 0.6667, 0.1664], ["Si", 0.3333, 0.0, 0.1664], ["Si", 0.1667, 0.1667, 0.1664], ["Si", 0.3333, 0.5, 0.1664], ["Si", 0.5, 0.8333, 0.1664], ["Si", 0.5, 0.3333, 0.1664], ["Si", 0.6667, 0.6667, 0.1664], ["Si", 0.8333, 0.0, 0.1664], ["Si", 0.6667, 0.1667, 0.1664], ["Si", 0.8333, 0.5, 0.1664], ["Si", 0.0, 0.8333, 0.1664], ["Si", 0.0, 0.3333, 0.1664], ["C", 1.0, 0.5, 0.1801], ["C", 0.1667, 0.8333, 0.1801], ["C", 0.0, 0.0, 0.1801], ["C", 0.1667, 0.3333, 0.1801], ["C", 0.3333, 0.6667, 0.1801], ["C", 0.3333, 0.1667, 0.1801], ["C", 0.5, 0.5, 0.1801], ["C", 0.6667, 0.8333, 0.1801], ["C", 0.5, 1.0, 0.1801], ["C", 0.6667, 0.3333, 0.1801], ["C", 0.8333, 0.6667, 0.1801], ["C", 0.8333, 0.1667, 0.1801], ["Si", 1.0, 0.5, 0.2218], ["Si", 0.1667, 0.8333, 0.2218], ["Si", 0.0, 0.0, 0.2218], ["Si", 0.1667, 0.3333, 0.2218], ["Si", 0.3333, 0.6667, 0.2218], ["Si", 0.3333, 0.1667, 0.2218], ["Si", 0.5, 0.5, 0.2218], ["Si", 0.6667, 0.8333, 0.2218], ["Si", 0.5, 1.0, 0.2218], ["Si", 0.6667, 0.3333, 0.2218], ["Si", 0.8333, 0.6667, 0.2218], ["Si", 0.8333, 0.1667, 0.2218], ["C", 0.1667, 0.6667, 0.2357], ["C", 0.3333, 0.0, 0.2357], ["C", 0.1667, 0.1667, 0.2357], ["C", 0.3333, 0.5, 0.2357], ["C", 0.5, 0.8333, 0.2357], ["C", 0.5, 0.3333, 0.2357], ["C", 0.6667, 0.6667, 0.2357], ["C", 0.8333, 0.0, 0.2357], ["C", 0.6667, 0.1667, 0.2357], ["C", 0.8333, 0.5, 0.2357], ["C", 0.0, 0.8333, 0.2357], ["C", 0.0, 0.3333, 0.2357], ["H", 0.1667, 0.6667, 0.2592], ["H", 0.3333, 0.0, 0.2592], ["H", 0.1667, 0.1667, 0.2592], ["H", 0.3333, 0.5, 0.2592], ["H", 0.5, 0.8333, 0.2592], ["H", 0.5, 0.3333, 0.2592], ["H", 0.6667, 0.6667, 0.2592], ["H", 0.8333, 0.0, 0.2592], ["H", 0.6667, 0.1667, 0.2592], ["H", 0.8333, 0.5, 0.2592], ["H", 0.0, 0.8333, 0.2592], ["H", 0.0, 0.3333, 0.2592], ["O", 0.9388, 0.2745, 0.8108], ["O", 0.9784, 0.3182, 0.9152], ["Sn", 0.0956, 0.1742, 0.6682], ["O", 0.8201, 0.6681, 0.9632], ["O", 0.9425, 0.5946, 0.8467], ["Sn", 0.4755, 0.9579, 0.8832], ["O", 0.5069, 0.5118, 0.9626], ["Sn", 0.7921, 0.837, 0.777], ["O", 0.8928, 0.0479, 0.8559], ["O", 0.1361, 0.7096, 0.7459], ["O", 0.7716, 0.7367, 0.8545], ["O", 0.6062, 0.4608, 0.69], ["O", 0.2985, 0.701, 0.8197], ["O", 0.833, 0.1834, 0.639], ["Sn", 0.5197, 0.8282, 0.666], ["O", 0.0187, 0.5021, 0.9641], ["O", 0.6633, 0.81, 0.6392], ["O", 0.9385, 0.2828, 0.7502], ["O", 0.8035, 0.2978, 0.6962], ["O", 0.6452, 0.1445, 0.9082], ["Ti", 0.1262, 0.6617, 0.8724], ["O", 0.8056, 0.5559, 0.7454], ["Ti", 0.1435, 0.8319, 0.9231], ["O", 0.3424, 0.9834, 0.9143], ["O", 0.7772, 0.4815, 0.9024], ["O", 0.3025, 0.4936, 0.7277], ["Sn", 0.4856, 0.6782, 0.9351], ["O", 0.2998, 0.0399, 0.7447], ["Sn", 0.1843, 0.0235, 0.7804], ["Sn", 0.2533, 0.4857, 0.8284], ["O", 0.9731, 0.9828, 0.9654], ["Ti", 0.6545, 0.3275, 0.8808], ["O", 0.6668, 0.6793, 0.9174], ["O", 0.7844, 0.2977, 0.8582], ["O", 0.6366, 0.3109, 0.6398], ["Sn", 0.3298, 0.9506, 0.7113], ["O", 0.9807, 0.8876, 0.7544], ["O", 0.3989, 0.8108, 0.7036], ["O", 0.8314, 0.9915, 0.9138], ["O", 0.6678, 0.7718, 0.7421], ["O", 0.3441, 0.1632, 0.9636], ["Ti", 0.6152, 0.5741, 0.8284], ["Ti", 0.1332, 0.4658, 0.9367], ["O", 0.2019, 0.4954, 0.7857], ["O", 0.5058, 0.0264, 0.9642], ["O", 0.6746, 0.0101, 0.6875], ["Ti", 0.0042, 0.7033, 0.66], ["O", 0.8618, 0.7023, 0.6901], ["Sn", 0.9739, 0.7319, 0.7284], ["Sn", 0.4601, 0.6978, 0.7337], ["O", 0.3352, 0.6715, 0.9639], ["O", 0.2685, 0.2315, 0.6921], ["Sn", 0.4475, 0.2933, 0.6695], ["O", 0.0015, 0.0084, 0.6404], ["Sn", 0.9832, 0.7944, 0.8358], ["Ti", 0.67, 0.627, 0.6718], ["O", 0.0943, 0.4817, 0.8529], ["Ti", 0.5339, 0.2059, 0.8214], ["O", 0.4901, 0.1226, 0.8588], ["Ti", 0.8176, 0.1582, 0.9247], ["Ti", 0.7794, 0.5095, 0.7828], ["Sn", 0.7256, 0.8756, 0.8754], ["O", 0.4505, 0.5505, 0.843], ["Ti", 0.8474, 0.854, 0.939], ["O", 0.5817, 0.0604, 0.8037], ["O", 0.6031, 0.3964, 0.8473], ["O", 0.5198, 0.4948, 0.6403], ["O", 0.1602, 0.8364, 0.963], ["O", 0.1623, 0.3498, 0.9635], ["O", 0.3212, 0.1676, 0.6376], ["O", 0.1272, 0.8189, 0.6947], ["O", 0.9802, 0.8424, 0.9174], ["O", 0.6624, 0.8248, 0.9638], ["Sn", 0.6652, 0.4979, 0.9359], ["O", 0.9793, 0.1543, 0.7027], ["O", 0.7277, 0.3212, 0.7983], ["O", 0.4747, 0.1259, 0.6869], ["O", 0.6534, 0.3336, 0.9632], ["O", 0.6164, 0.745, 0.8045], ["O", 0.8317, 0.6941, 0.8016], ["O", 0.6829, 0.0907, 0.7473], ["O", 0.1641, 0.336, 0.6399], ["O", 0.1472, 0.8366, 0.6377], ["O", 0.3497, 0.6902, 0.6407], ["O", 0.1039, 0.6494, 0.9135], ["O", 0.514, 0.3035, 0.914], ["O", 0.3007, 0.5328, 0.9158], ["Sn", 0.6717, 0.1712, 0.6645], ["Ti", 0.9141, 0.413, 0.832], ["O", 0.9987, 0.5455, 0.6414], ["O", 0.1177, 0.8353, 0.8701], ["O", 0.5517, 0.6862, 0.6904], ["O", 0.5936, 0.4733, 0.7942], ["O", 0.8252, 0.0282, 0.7912], ["Ti", 0.77, 0.1671, 0.7816], ["Sn", 0.5019, 0.8461, 0.8088], ["Sn", 0.15, 0.3495, 0.7538], ["O", 0.5173, 0.9942, 0.6389], ["O", 0.5567, 0.8443, 0.9054], ["O", 0.0281, 0.9773, 0.8138], ["O", 0.1418, 0.1862, 0.7743], ["O", 0.1713, 0.2756, 0.8347], ["O", 0.8227, 0.1618, 0.9642], ["Ti", 0.9938, 0.1362, 0.824], ["O", 0.3702, 0.1482, 0.8041], ["O", 0.588, 0.9124, 0.8508], ["O", 0.9757, 0.5442, 0.7933], ["Ti", 0.4685, 0.1448, 0.939], ["Ti", 0.168, 0.6769, 0.7838], ["Ti", 0.8226, 0.1669, 0.7168], ["O", 0.3142, 0.7624, 0.8739], ["O", 0.8328, 0.6721, 0.6383], ["O", 0.152, 0.8323, 0.8007], ["O", 0.4034, 0.785, 0.7673]]}, "structure_after_r2scan": {"lattice_angstrom": [[9.228, 5.328, 0.0], [-9.228, 5.328, 0.0], [0.0, 0.0, 45.411]], "sites_fractional": [["Si", 0.0009, 0.5059, 0.6051], ["Si", 0.1662, 0.835, 0.6022], ["Si", 0.0011, 0.0038, 0.6048], ["Si", 0.1676, 0.3352, 0.6044], ["Si", 0.3374, 0.6703, 0.6051], ["Si", 0.3315, 0.1664, 0.6021], ["Si", 0.5027, 0.499, 0.6043], ["Si", 0.669, 0.8309, 0.6032], ["Si", 0.5031, 0.9971, 0.6028], ["Si", 0.6614, 0.3291, 0.6034], ["Si", 0.832, 0.6669, 0.602], ["Si", 0.8355, 0.1707, 0.6037], ["C", 0.1688, 0.6681, 0.5903], ["C", 0.3357, 0.9999, 0.5899], ["C", 0.1654, 0.1677, 0.5894], ["C", 0.3358, 0.5018, 0.5913], ["C", 0.5026, 0.8324, 0.5893], ["C", 0.4992, 0.3329, 0.5893], ["C", 0.6665, 0.665, 0.5891], ["C", 0.8342, 0.0017, 0.5905], ["C", 0.6668, 0.1666, 0.5895], ["C", 0.8309, 0.4978, 0.5905], ["C", 0.9991, 0.8356, 0.5895], ["C", 0.0022, 0.3385, 0.5907], ["Si", 0.1671, 0.6663, 0.5485], ["Si", 0.3339, 0.9997, 0.548], ["Si", 0.1658, 0.1668, 0.5481], ["Si", 0.3338, 0.5003, 0.5489], ["Si", 0.5004, 0.8329, 0.548], ["Si", 0.4999, 0.3336, 0.5479], ["Si", 0.6662, 0.666, 0.5478], ["Si", 0.8336, 0.0003, 0.5485], ["Si", 0.6666, 0.1666, 0.548], ["Si", 0.8328, 0.499, 0.5483], ["Si", 0.9995, 0.8342, 0.548], ["Si", 0.0006, 0.3348, 0.5486], ["C", 0.1667, 0.5, 0.5343], ["C", 0.3333, 0.8333, 0.5343], ["C", 0.1667, 1.0, 0.5343], ["C", 0.3333, 0.3333, 0.5343], ["C", 0.5, 0.6667, 0.5343], ["C", 0.5, 0.1667, 0.5343], ["C", 0.6667, 0.5, 0.5343], ["C", 0.8333, 0.8333, 0.5343], ["C", 0.6667, 1.0, 0.5343], ["C", 0.8333, 0.3333, 0.5343], ["C", 0.0, 0.6667, 0.5343], ["C", 0.0, 0.1667, 0.5343], ["Si", 0.1667, 0.5, 0.4926], ["Si", 0.3333, 0.8333, 0.4926], ["Si", 0.1667, 1.0, 0.4926], ["Si", 0.3333, 0.3333, 0.4926], ["Si", 0.5, 0.6667, 0.4926], ["Si", 0.5, 0.1667, 0.4926], ["Si", 0.6667, 0.5, 0.4926], ["Si", 0.8333, 0.8333, 0.4926], ["Si", 0.6667, 1.0, 0.4926], ["Si", 0.8333, 0.3333, 0.4926], ["Si", 0.0, 0.6667, 0.4926], ["Si", 0.0, 0.1667, 0.4926], ["C", 0.1667, 0.6667, 0.4787], ["C", 0.3333, 0.0, 0.4787], ["C", 0.1667, 0.1667, 0.4787], ["C", 0.3333, 0.5, 0.4787], ["C", 0.5, 0.8333, 0.4787], ["C", 0.5, 0.3333, 0.4787], ["C", 0.6667, 0.6667, 0.4787], ["C", 0.8333, 0.0, 0.4787], ["C", 0.6667, 0.1667, 0.4787], ["C", 0.8333, 0.5, 0.4787], ["C", 0.0, 0.8333, 0.4787], ["C", 0.0, 0.3333, 0.4787], ["Si", 0.1667, 0.6667, 0.4371], ["Si", 0.3333, 0.0, 0.4371], ["Si", 0.1667, 0.1667, 0.4371], ["Si", 0.3333, 0.5, 0.4371], ["Si", 0.5, 0.8333, 0.4371], ["Si", 0.5, 0.3333, 0.4371], ["Si", 0.6667, 0.6667, 0.4371], ["Si", 0.8333, 0.0, 0.4371], ["Si", 0.6667, 0.1667, 0.4371], ["Si", 0.8333, 0.5, 0.4371], ["Si", 0.0, 0.8333, 0.4371], ["Si", 0.0, 0.3333, 0.4371], ["C", 1.0, 0.5, 0.4234], ["C", 0.1667, 0.8333, 0.4234], ["C", 0.0, 0.0, 0.4234], ["C", 0.1667, 0.3333, 0.4234], ["C", 0.3333, 0.6667, 0.4234], ["C", 0.3333, 0.1667, 0.4234], ["C", 0.5, 0.5, 0.4234], ["C", 0.6667, 0.8333, 0.4234], ["C", 0.5, 1.0, 0.4234], ["C", 0.6667, 0.3333, 0.4234], ["C", 0.8333, 0.6667, 0.4234], ["C", 0.8333, 0.1667, 0.4234], ["Si", 1.0, 0.5, 0.3817], ["Si", 0.1667, 0.8333, 0.3817], ["Si", 0.0, 0.0, 0.3817], ["Si", 0.1667, 0.3333, 0.3817], ["Si", 0.3333, 0.6667, 0.3817], ["Si", 0.3333, 0.1667, 0.3817], ["Si", 0.5, 0.5, 0.3817], ["Si", 0.6667, 0.8333, 0.3817], ["Si", 0.5, 1.0, 0.3817], ["Si", 0.6667, 0.3333, 0.3817], ["Si", 0.8333, 0.6667, 0.3817], ["Si", 0.8333, 0.1667, 0.3817], ["C", 0.1667, 0.6667, 0.3678], ["C", 0.3333, 0.0, 0.3678], ["C", 0.1667, 0.1667, 0.3678], ["C", 0.3333, 0.5, 0.3678], ["C", 0.5, 0.8333, 0.3678], ["C", 0.5, 0.3333, 0.3678], ["C", 0.6667, 0.6667, 0.3678], ["C", 0.8333, 0.0, 0.3678], ["C", 0.6667, 0.1667, 0.3678], ["C", 0.8333, 0.5, 0.3678], ["C", 0.0, 0.8333, 0.3678], ["C", 0.0, 0.3333, 0.3678], ["H", 0.1667, 0.6667, 0.3442], ["H", 0.3333, 0.0, 0.3442], ["H", 0.1667, 0.1667, 0.3442], ["H", 0.3333, 0.5, 0.3442], ["H", 0.5, 0.8333, 0.3442], ["H", 0.5, 0.3333, 0.3442], ["H", 0.6667, 0.6667, 0.3442], ["H", 0.8333, 0.0, 0.3442], ["H", 0.6667, 0.1667, 0.3442], ["H", 0.8333, 0.5, 0.3442], ["H", 0.0, 0.8333, 0.3442], ["H", 0.0, 0.3333, 0.3442], ["Si", 0.0026, 0.4985, 0.9992], ["Si", 0.1652, 0.8312, 0.9993], ["Si", 0.9964, 0.9974, 0.0011], ["Si", 0.1647, 0.3338, 0.9994], ["Si", 0.333, 0.6674, 0.0001], ["Si", 0.3324, 0.1638, 0.9998], ["Si", 0.4993, 0.4993, 0.9997], ["Si", 0.6649, 0.8309, 0.0002], ["Si", 0.5002, 0.002, 0.0001], ["Si", 0.6652, 0.3317, 0.9997], ["Si", 0.8306, 0.6641, 1.0], ["Si", 0.8314, 0.1651, 0.0003], ["C", 0.1665, 0.6666, 0.0137], ["C", 0.3313, 0.9977, 0.0137], ["C", 0.1658, 0.1659, 0.0126], ["C", 0.3333, 0.4997, 0.0134], ["C", 0.5001, 0.8343, 0.0133], ["C", 0.4986, 0.3325, 0.0133], ["C", 0.6653, 0.6648, 0.0141], ["C", 0.8307, 0.9985, 0.0141], ["C", 0.6666, 0.1674, 0.0139], ["C", 0.8335, 0.4987, 0.0126], ["C", 0.9984, 0.8307, 0.0135], ["C", 0.9983, 0.331, 0.014], ["Si", 0.1667, 0.6668, 0.0552], ["Si", 0.3327, 0.9992, 0.0553], ["Si", 0.1666, 0.1667, 0.055], ["Si", 0.3334, 0.4999, 0.0551], ["Si", 0.5, 0.8336, 0.0552], ["Si", 0.4996, 0.3333, 0.0552], ["Si", 0.6663, 0.6662, 0.0555], ["Si", 0.8325, 0.9997, 0.0555], ["Si", 0.6668, 0.1671, 0.0554], ["Si", 0.8334, 0.4996, 0.0549], ["Si", 0.9997, 0.8324, 0.0553], ["Si", 0.9996, 0.3329, 0.0553], ["C", 0.1667, 0.5, 0.0692], ["C", 0.3333, 0.8333, 0.0692], ["C", 0.1667, 1.0, 0.0692], ["C", 0.3333, 0.3333, 0.0692], ["C", 0.5, 0.6667, 0.0692], ["C", 0.5, 0.1667, 0.0692], ["C", 0.6667, 0.5, 0.0692], ["C", 0.8333, 0.8333, 0.0692], ["C", 0.6667, 1.0, 0.0692], ["C", 0.8333, 0.3333, 0.0692], ["C", 0.0, 0.6667, 0.0692], ["C", 0.0, 0.1667, 0.0692], ["Si", 0.1667, 0.5, 0.1109], ["Si", 0.3333, 0.8333, 0.1109], ["Si", 0.1667, 1.0, 0.1109], ["Si", 0.3333, 0.3333, 0.1109], ["Si", 0.5, 0.6667, 0.1109], ["Si", 0.5, 0.1667, 0.1109], ["Si", 0.6667, 0.5, 0.1109], ["Si", 0.8333, 0.8333, 0.1109], ["Si", 0.6667, 1.0, 0.1109], ["Si", 0.8333, 0.3333, 0.1109], ["Si", 0.0, 0.6667, 0.1109], ["Si", 0.0, 0.1667, 0.1109], ["C", 0.1667, 0.6667, 0.1248], ["C", 0.3333, 0.0, 0.1248], ["C", 0.1667, 0.1667, 0.1248], ["C", 0.3333, 0.5, 0.1248], ["C", 0.5, 0.8333, 0.1248], ["C", 0.5, 0.3333, 0.1248], ["C", 0.6667, 0.6667, 0.1248], ["C", 0.8333, 0.0, 0.1248], ["C", 0.6667, 0.1667, 0.1248], ["C", 0.8333, 0.5, 0.1248], ["C", 0.0, 0.8333, 0.1248], ["C", 0.0, 0.3333, 0.1248], ["Si", 0.1667, 0.6667, 0.1664], ["Si", 0.3333, 0.0, 0.1664], ["Si", 0.1667, 0.1667, 0.1664], ["Si", 0.3333, 0.5, 0.1664], ["Si", 0.5, 0.8333, 0.1664], ["Si", 0.5, 0.3333, 0.1664], ["Si", 0.6667, 0.6667, 0.1664], ["Si", 0.8333, 0.0, 0.1664], ["Si", 0.6667, 0.1667, 0.1664], ["Si", 0.8333, 0.5, 0.1664], ["Si", 0.0, 0.8333, 0.1664], ["Si", 0.0, 0.3333, 0.1664], ["C", 1.0, 0.5, 0.1801], ["C", 0.1667, 0.8333, 0.1801], ["C", 0.0, 0.0, 0.1801], ["C", 0.1667, 0.3333, 0.1801], ["C", 0.3333, 0.6667, 0.1801], ["C", 0.3333, 0.1667, 0.1801], ["C", 0.5, 0.5, 0.1801], ["C", 0.6667, 0.8333, 0.1801], ["C", 0.5, 1.0, 0.1801], ["C", 0.6667, 0.3333, 0.1801], ["C", 0.8333, 0.6667, 0.1801], ["C", 0.8333, 0.1667, 0.1801], ["Si", 1.0, 0.5, 0.2218], ["Si", 0.1667, 0.8333, 0.2218], ["Si", 0.0, 0.0, 0.2218], ["Si", 0.1667, 0.3333, 0.2218], ["Si", 0.3333, 0.6667, 0.2218], ["Si", 0.3333, 0.1667, 0.2218], ["Si", 0.5, 0.5, 0.2218], ["Si", 0.6667, 0.8333, 0.2218], ["Si", 0.5, 1.0, 0.2218], ["Si", 0.6667, 0.3333, 0.2218], ["Si", 0.8333, 0.6667, 0.2218], ["Si", 0.8333, 0.1667, 0.2218], ["C", 0.1667, 0.6667, 0.2357], ["C", 0.3333, 0.0, 0.2357], ["C", 0.1667, 0.1667, 0.2357], ["C", 0.3333, 0.5, 0.2357], ["C", 0.5, 0.8333, 0.2357], ["C", 0.5, 0.3333, 0.2357], ["C", 0.6667, 0.6667, 0.2357], ["C", 0.8333, 0.0, 0.2357], ["C", 0.6667, 0.1667, 0.2357], ["C", 0.8333, 0.5, 0.2357], ["C", 0.0, 0.8333, 0.2357], ["C", 0.0, 0.3333, 0.2357], ["H", 0.1667, 0.6667, 0.2592], ["H", 0.3333, 0.0, 0.2592], ["H", 0.1667, 0.1667, 0.2592], ["H", 0.3333, 0.5, 0.2592], ["H", 0.5, 0.8333, 0.2592], ["H", 0.5, 0.3333, 0.2592], ["H", 0.6667, 0.6667, 0.2592], ["H", 0.8333, 0.0, 0.2592], ["H", 0.6667, 0.1667, 0.2592], ["H", 0.8333, 0.5, 0.2592], ["H", 0.0, 0.8333, 0.2592], ["H", 0.0, 0.3333, 0.2592], ["O", 0.931, 0.2449, 0.8125], ["O", 0.9803, 0.3101, 0.9154], ["Sn", 0.1012, 0.1776, 0.6685], ["O", 0.8186, 0.6621, 0.9631], ["O", 0.9467, 0.5752, 0.8473], ["Sn", 0.4809, 0.9465, 0.8839], ["O", 0.5082, 0.5069, 0.9625], ["Sn", 0.7919, 0.8119, 0.7769], ["O", 0.8906, 0.0154, 0.8563], ["O", 0.1298, 0.6722, 0.7452], ["O", 0.7683, 0.7112, 0.8546], ["O", 0.6069, 0.4542, 0.6903], ["O", 0.2985, 0.67, 0.8185], ["O", 0.838, 0.185, 0.6394], ["Sn", 0.5228, 0.8224, 0.6655], ["O", 0.0189, 0.4976, 0.9639], ["O", 0.6662, 0.8082, 0.6391], ["O", 0.9309, 0.2598, 0.7522], ["O", 0.7978, 0.2889, 0.6981], ["O", 0.6471, 0.1348, 0.9086], ["Ti", 0.1313, 0.6461, 0.8722], ["O", 0.8095, 0.5331, 0.7454], ["Ti", 0.1458, 0.8221, 0.9231], ["O", 0.3439, 0.9733, 0.9141], ["O", 0.7811, 0.4718, 0.903], ["O", 0.3035, 0.4785, 0.7261], ["Sn", 0.4859, 0.6693, 0.9364], ["O", 0.3031, 0.0115, 0.7458], ["Sn", 0.184, 0.0017, 0.7802], ["Sn", 0.2486, 0.454, 0.8256], ["O", 0.9761, 0.9798, 0.9654], ["Ti", 0.6612, 0.3156, 0.8813], ["O", 0.6673, 0.6718, 0.9166], ["O", 0.7947, 0.284, 0.8607], ["O", 0.6373, 0.3067, 0.6403], ["Sn", 0.334, 0.9454, 0.7093], ["O", 0.9801, 0.863, 0.7542], ["O", 0.4077, 0.8083, 0.7035], ["O", 0.8313, 0.9798, 0.9138], ["O", 0.6658, 0.7493, 0.7424], ["O", 0.3436, 0.158, 0.9635], ["Ti", 0.6143, 0.55, 0.8277], ["Ti", 0.134, 0.4592, 0.9372], ["O", 0.1959, 0.4618, 0.7832], ["O", 0.5056, 0.0215, 0.9644], ["O", 0.6863, 0.0064, 0.6872], ["Ti", 0.0053, 0.6965, 0.6597], ["O", 0.865, 0.687, 0.6908], ["Sn", 0.9775, 0.7091, 0.7284], ["Sn", 0.4598, 0.6815, 0.7328], ["O", 0.335, 0.6674, 0.964], ["O", 0.2725, 0.22, 0.692], ["Sn", 0.4518, 0.2893, 0.6685], ["O", 0.0024, 0.0103, 0.6413], ["Sn", 0.9807, 0.7719, 0.836], ["Ti", 0.6739, 0.6199, 0.6718], ["O", 0.1007, 0.4633, 0.8525], ["Ti", 0.534, 0.1835, 0.821], ["O", 0.4976, 0.109, 0.8589], ["Ti", 0.8204, 0.149, 0.9247], ["Ti", 0.7818, 0.4853, 0.7827], ["Sn", 0.7219, 0.8474, 0.8771], ["O", 0.4444, 0.5176, 0.841], ["Ti", 0.8522, 0.8482, 0.9399], ["O", 0.5797, 0.0352, 0.8043], ["O", 0.6125, 0.3792, 0.8466], ["O", 0.5214, 0.4911, 0.6406], ["O", 0.1612, 0.8298, 0.963], ["O", 0.1629, 0.3448, 0.9637], ["O", 0.3217, 0.1638, 0.6376], ["O", 0.1304, 0.8071, 0.695], ["O", 0.9825, 0.8321, 0.9176], ["O", 0.6642, 0.8189, 0.9638], ["Sn", 0.6659, 0.4898, 0.9358], ["O", 0.0089, 0.186, 0.7061], ["O", 0.7252, 0.2954, 0.7985], ["O", 0.4802, 0.123, 0.6869], ["O", 0.6527, 0.3278, 0.9631], ["O", 0.6186, 0.723, 0.8048], ["O", 0.8325, 0.6697, 0.8017], ["O", 0.6778, 0.0731, 0.7471], ["O", 0.1679, 0.3374, 0.6403], ["O", 0.1475, 0.834, 0.6382], ["O", 0.3505, 0.6879, 0.6409], ["O", 0.1134, 0.6409, 0.9133], ["O", 0.5178, 0.2964, 0.9136], ["O", 0.3031, 0.5252, 0.9164], ["Sn", 0.6764, 0.1677, 0.6644], ["Ti", 0.9192, 0.3931, 0.8331], ["O", 0.9984, 0.5396, 0.6413], ["O", 0.1151, 0.8165, 0.87], ["O", 0.5562, 0.6814, 0.6902], ["O", 0.5955, 0.4503, 0.7936], ["O", 0.8251, 0.0041, 0.7905], ["Ti", 0.7707, 0.1456, 0.7818], ["Sn", 0.5019, 0.8215, 0.8094], ["Sn", 0.1442, 0.3195, 0.7488], ["O", 0.5217, 0.9915, 0.6394], ["O", 0.5545, 0.8325, 0.9066], ["O", 0.0263, 0.9528, 0.813], ["O", 0.146, 0.165, 0.7715], ["O", 0.1663, 0.2467, 0.8345], ["O", 0.8219, 0.1548, 0.964], ["Ti", 0.9873, 0.1073, 0.8245], ["O", 0.3672, 0.1241, 0.8047], ["O", 0.5894, 0.8882, 0.8516], ["O", 0.9746, 0.5175, 0.794], ["Ti", 0.4666, 0.1366, 0.9395], ["Ti", 0.1675, 0.6507, 0.7831], ["Ti", 0.8165, 0.1551, 0.7174], ["O", 0.3181, 0.7576, 0.8715], ["O", 0.8337, 0.6693, 0.6387], ["O", 0.1522, 0.8073, 0.7996], ["O", 0.404, 0.7607, 0.7675]]}, "definitions": "The barrier for holes is the channel's valence edge less the insulator's, and that for electrons is the insulator's conduction edge less the channel's. By our own rule, the glass's valence edge passes over one filled level for every 20 anions, which in oxides usually puts it 0.2 to 0.7 eV under the highest, and with nitrogen can put it further. Its conduction edge passes over up to as many empty levels that are spread over fewer than ten atoms.", "run_times": ["r²SCAN and HSE06 on the channel's crystal (8 atoms): 8 s on 16 vCPUs (Intel Xeon).", "melt, quench and vibrations of the glass with PET-MAD, 6 runs (108 atoms): 1,410 to 3,450 s each on 4 vCPUs (AMD EPYC).", "r²SCAN relaxation of the glass in the DFT code, 6 runs (108 atoms): 297 to 1,171 s each on 16 vCPUs (Intel Xeon).", "levels of the glass in the DFT code, once with HSE06 and twice with dielectric-dependent PBE0, 6 runs (108 atoms): 498 to 1,029 s each on 16 vCPUs (Intel Xeon).", "melt and quench of the insulator on the channel with PET-MAD, 10 runs (282 atoms): 1,013 to 1,596 s each on 16 vCPUs (AMD EPYC, Intel Xeon).", "r²SCAN relaxation of the stack in the DFT code, 10 runs (378 atoms): 293 to 810 s each on 16 vCPUs (Intel Xeon)."]}